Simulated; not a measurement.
{"formula": "Mn2CrV3(PO4)6", "space_group": "P1", "property": "altermagnetism and spin splitting", "method": {"name": "r²SCAN+U (U = 1.7 eV on Mn, 1 eV on Cr and 1 eV on V)", "program": "dft", "known_error": "Its classing of a given order agreed with a second analysis for all 137 antiferromagnets in our tests, so it is as sure as the calculated order and structure."}, "notes": ["These values belong to the calculated collinear order, which may well not be the real one, and another order would have others.", "The remaining notes are on the crystal's structure and ground state.", "In our tests on oxides, the gap in r²SCAN with a U missed measured ones by 0.5 eV on average, and was about as often too wide as too narrow.", "r²SCAN+U can choose the wrong magnetic order, or give one to a crystal that really has none.", "With a U, an order of the d orbitals can distort a crystal far more than it really does."], "caution": "The crystal's structure or ground state is in some doubt; see the notes after the results.", "structure": {"cell": {"a": 8.487, "b": 8.498, "c": 8.516, "alpha": 60.11, "beta": 60.24, "gamma": 60.23}, "sites": [["Mn", "1a", 0, 0, 0], ["Mn", "1a", 0.4989, 0.4992, 0.5004], ["Cr", "1a", 0.641, 0.6407, 0.6413], ["V", "1a", 0.1453, 0.1445, 0.1445], ["V", "1a", 0.3571, 0.3596, 0.3595], ["V", "1a", 0.8558, 0.8549, 0.8554], ["P", "1a", 0.0379, 0.4592, 0.753], ["P", "1a", 0.2506, 0.9588, 0.5419], ["P", "1a", 0.4589, 0.7514, 0.0373], ["P", "1a", 0.5422, 0.2494, 0.9585], ["P", "1a", 0.7517, 0.0374, 0.4592], ["P", "1a", 0.9583, 0.5414, 0.251], ["O", "1a", 0.0019, 0.3798, 0.1865], ["O", "1a", 0.0621, 0.2627, 0.9184], ["O", "1a", 0.0847, 0.935, 0.737], ["O", "1a", 0.117, 0.5091, 0.308], ["O", "1a", 0.1863, 0.002, 0.38], ["O", "1a", 0.2318, 0.4509, 0.5906], ["O", "1a", 0.2623, 0.916, 0.0635], ["O", "1a", 0.304, 0.1188, 0.5118], ["O", "1a", 0.3799, 0.185, 0.0003], ["O", "1a", 0.4145, 0.765, 0.552], ["O", "1a", 0.4493, 0.5867, 0.2315], ["O", "1a", 0.4895, 0.699, 0.8774], ["O", "1a", 0.5104, 0.3007, 0.119], ["O", "1a", 0.5519, 0.4138, 0.7648], ["O", "1a", 0.5875, 0.2313, 0.4501], ["O", "1a", 0.6187, 0.8175, 0.9965], ["O", "1a", 0.6991, 0.8774, 0.4889], ["O", "1a", 0.7381, 0.0837, 0.9332], ["O", "1a", 0.7645, 0.5513, 0.4147], ["O", "1a", 0.8179, 0.9943, 0.6195], ["O", "1a", 0.8778, 0.4902, 0.6997], ["O", "1a", 0.9172, 0.0631, 0.2635], ["O", "1a", 0.9366, 0.7368, 0.085], ["O", "1a", 0.9945, 0.619, 0.8204]], "relaxed_in": "r²SCAN+U (U = 1.7 eV on Mn, 1 eV on Cr and 1 eV on V)", "starting_structure": "a calculated one from the Materials Project"}, "values": {"is_altermagnet": false, "largest_spin_moment_within_a_sphere_μB": 4.36}, "ground_state": {"method": "r²SCAN+U", "program": "dft", "energy_above_hull_meV_per_atom": 1, "magnetic_order": "antiferromagnetic"}, "notes_on_the_results": {"notes": ["In the calculated order, spins are opposed in all of the Mn2–V2 pairs at 2.93 Å and in all of the Cr–Mn2 pairs at 2.94 Å. An element's sites are numbered as they come in the structure. The real crystal's pattern can be another.", "It isn't an altermagnet, since a translation takes one spin's atoms to the other's, which makes the two spins' bands the same at every k-point. None of the orders that were searched is one.", "The remaining notes are on the crystal's structure and ground state.", "The crystal's structure is within 0.1 Å of space group R3.", "The crystal's relaxation began in space group R3 with 36 atoms in the primitive cell, and didn't keep that symmetry."]}}